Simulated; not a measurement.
{"formula": "Sc2SbSe", "space_group": "Pmmn", "property": "phonon-limited electrical resistivity", "method": {"name": "Harmonic phonons and their coupling to the electrons by linear response in PBEsol, with spin–orbit coupling, and then the Boltzmann equation, whose result our own script scales to the converged plasma energy", "program": "dft", "known_error": "In our tests on 16 heavy metals it gave 0.6 to 1.3 times the measured resistivities, and typically 0.85 times."}, "notes": ["The mesh of phonons stands for a supercell 12 Å wide. The electrons' smearing of 0.4 eV, with which the phonons were calculated, can hide a weak charge-density wave. For the sums over the Fermi surface, the phonons and their coupling were interpolated onto a much denser mesh.", "The resistivity that is given without an axis is the inverse of the conductivity's mean over directions, the mean free path is a mean too, and the plasma energy a root mean square.", "In our tests on 19 superconductors, which were without spin–orbit coupling, λ in PBEsol missed the value inferred from experiment by a factor of 1.4 on average.", "It's in PBEsol since we don't run r²SCAN's linear response with spin–orbit coupling."], "caution": "Some of these results are doubtful; see the notes after them.", "structure": {"origin_choice": 2, "cell": {"a": 4.016, "b": 6.66, "c": 6.992}, "sites": [["Sc", "4e", 0.25, 0.0021, 0.2383], ["Sb", "2a", 0.25, 0.25, 0.5827], ["Se", "2b", 0.25, 0.75, 0.9197]], "relaxed_in": "r²SCAN", "starting_structure": "a calculated one from the Open Quantum Materials Database"}, "values": {"resistivity_300K_microohm_cm": 28, "resistivity_by_axis_300K_microohm_cm": {"a": 37, "b": 21, "c": 30}, "resistivity_rise_300K_percent_per_K": 0.37, "resistivity_77K_microohm_cm": 3.6, "resistivity_of_8nm_wire_along_best_of_three_axes_300K_microohm_cm": 36, "current_weighted_mean_free_path_300K_nm": 7.6, "drude_lifetime_300K_fs": 17, "electronic_thermal_conductivity_by_wiedemann_franz_300K_W_per_m_K": 27, "plasma_energy_eV": 3.3, "plasma_energy_by_axis_eV": {"a": 2.8, "b": 3.7, "c": 3.2}, "root_mean_square_fermi_speed_1e6_m_per_s": 0.43, "states_of_both_spins_at_fermi_level_per_eV_per_atom": 0.49, "electron_phonon_coupling_lambda": 0.23, "transport_electron_phonon_coupling": 0.26, "phonon_energy_below_which_half_of_the_transport_coupling_lies_meV": 24, "phonon_energy_below_which_half_of_the_resistivity_at_77K_lies_meV": 17}, "ground_state": {"method": "r²SCAN", "program": "dft", "energy_above_hull_meV_per_atom": 33, "magnetic_order": "none"}, "notes_on_the_results": {"notes": ["The values aren't for the structure given, but for the one to which it relaxes again in PBEsol without spin–orbit coupling, where its volume is 3.8% smaller.", "In μΩ cm, the resistivity is 1207 times the transport coupling, λ_tr, over the square of the plasma energy in eV, times 0.94 for how fully 300 K excites the phonons, and times 0.98 for the rest: the current favours the states that scatter least, and the bands change within kT of the Fermi level. The rise with temperature and the value at 77 K are by Ziman's formula, which at 77 K lay 10 to 80% above the full Boltzmann equation in our tests.", "The wire is a square one along b, the best of three directions at right angles, whose walls scatter every electron diffusely. Wires in other directions may differ: in our two tests on cubic metals, they gave up to 7% more in NiAl, and about twice as much in ReO₃.", "The mean free path isn't scaled to the converged plasma energy, and its convergence with the mesh for the Fermi surface wasn't checked. With an eighth of the points on the mesh for the Fermi surface, the resistivity comes out 3% lower, and changes by up to 3% along single directions, and the wire's differs by 1%. The full mesh's density of states is within 3% of the converged one. The phonons' own mesh wasn't refined. At q = (0, 0, 0.5), q = (0, 0.5, 0.5), q = (0.5, 0, 0), q = (0.5, 0, 0.5), q = (0.5, 0.5, 0) and q = (0.5, 0.5, 0.5) in the reciprocal axes of the cell that is given, where a distortion would double the primitive cell, the phonons are merely interpolated, so an instability there could be missed.", "The remaining notes are on the crystal's structure and ground state.", "The crystal lies 33 meV per atom above another structure of this formula, one built by analogy with a form of Sc₂SbS, in space group Pnma."]}, "run_times": {"this_property": ["PBEsol single point, 2 runs (8 atoms): 3 s (54 k-points) and 20 s (504 k-points) on 4 vCPUs.", "PBEsol relaxation (8 atoms, 224 k-points, 5 steps): 34 s on 4 vCPUs (Intel Xeon).", "PBEsol+SOC DFPT electron–phonon coupling with its ground state, Boltzmann resistivity and Eliashberg equations (8 atoms, 324 k-points, 12-point q-mesh, 6,144-point fine k- and q-mesh): 66 min on 60 vCPUs (Intel Xeon).", "Together these used 66 vCPU-hours."]}}